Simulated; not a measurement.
{"property": "core-level binding energies and their shifts (XPS)", "surface": "bare β-Si₃N₄(0001)", "species": "Ta(NMe2)5 (pentakis(dimethylamido)tantalum), after a reaction on the surface. It is split into C8H23N4Ta (bonded to the surface's N and Si), H (bonded to the surface's N) and C2H6N (bonded to the surface's Si). Within the adsorbate 1 Ta–N and 1 C–H bonds opened.", "structure_from": "r²SCAN+rVV10 in our DFT code relaxed it, after a search with a learned potential. That search was for the whole adsorbate and met this product on the way, so other products may lie lower, and the barrier to it wasn't calculated. In that functional it lies at -5.74 eV from the clean slab and the free adsorbate.", "series": ["Core levels of the products of the adsorption of compounds of Ta on bare β-Si₃N₄(0001), changing the ligands", "Core levels of the products of the adsorption of Ta(NMe2)5 on β-Si₃N₄(0001), changing how the surface is ended"], "slab": "The slab was cut from the bulk crystal, with five atomic planes. Its lowest layers are held at the bulk's places, and their cut bonds are capped with H. Its top was annealed with the learned potential PET-MAD-S 1.6, and r²SCAN+rVV10 then chose among several forms. Here its cell has 45 Si, 65 N, 48 H, Ta and 10 C in all, on 1.50 nm², which makes 0.67 of the added species per nm². This is the cleaved face, whose threefold Si and twofold N atoms have states in the gap. The crystal's own narrow channels run straight through the slab, to its held back. The clean face is metastable, as a rearranged form of a slab of 123 atoms lies about 1.5 eV lower in r²SCAN+rVV10.", "definition": "A binding energy is the energy that takes one electron out of that atom's core shell, with the other electrons relaxed and the nuclei held, as in the main line of an X-ray photoelectron spectrum (XPS). It counts from the clean face's vacuum level, with the substrate's own lines held where they are on the clean face, as spectra are aligned in practice. A measured spectrum counts from the sample's Fermi level, and so lies several eV lower, so it's the distances between the lines here, the substrate's included, that compare with one. A shift is this line less the other, so that a positive one is a higher binding energy. Its initial-state part is the change in the depth of the shell's Kohn–Sham level without a hole, and its final-state part is the rest, which is negative where the hole is better screened. Satellites, multiplets and vibrations are left out.", "method": "Plane-wave PAW DFT in VASP 6.6.1, in r²SCAN, HSE06 and PBEsol, all on that one structure, with a cutoff of 450 eV, real-space projectors, Gaussian smearing of 0.05 eV, the Γ point, and the Coulomb kernel cut off across the vacuum. The PAW files are Si_GW, N_GW, H, Ta_pv and C. Each energy is the difference of two self-consistent total energies, with and without the hole (ΔSCF). The hole is spherical and has no spin, and the rest of the core is frozen. The runs have no spin. The electron leaves the slab. Our own classical correction turns the thin slab, with a hole in every cell, into a thick solid with one hole. It treats the hole as a charge in a layered dielectric (after Komsa and Pasquarello, Phys. Rev. Lett. 110, 095505, 2013), whose permittivity is the slab's own answer to a field in r²SCAN. With a hole the bands' fillings are held, with few or no empty bands, so VASP's warnings of too few bands and of their order are expected. The energy is minimised until a step gains under 3 meV, or for at most 16 steps (twice, if those still gain over 30), in PBEsol from the ground state's orbitals, and then in each other functional from the last one's. That aims at the state which grows out of the ground state, though where the hole pulls an empty level down, electrons can drift into it. Charges are Bader's, from critic2, and count the hole's own. They're only a rough guide to a shift, since a hole makes its atom's basin swell, and the border between two atoms of one element moves easily. So a species' gain of Bader electrons overstates what the hole draws from the slab, most of all where its atom is bonded to the surface. A bond here is a distance within about 0.4 Å of the sum of two covalent radii.", "scale": "The calculation gives only differences, so each functional is made to match one measured line of each element, which no shift depends on: Ta 4f7/2 at 21.6 eV from the Fermi level in tantalum (as given by the X-Ray Data Booklet), with HSE06 made to match r²SCAN on TaCl5 gas instead; N 1s at 405.52 eV in NH3 gas (as given by Jana and Herbert, 2023); C 1s at 290.84 eV in CH4 gas (as given by Wang and Chong, 2025); Si 2p3/2 at 107.1 eV in SiH4 gas (our estimate from the 107.3 eV that Ozaki et al., 2016 give for Si 2p, which we take for the doublet's centre). ", "known_errors": "Our lab check was on OH, water and small molecules on oxides, half of them on TiO₂. r²SCAN missed 14 measured shifts between two lines of one element in one sample by 0.30 eV on average, or 11% of their mean size (HSE06 by 0.31 eV and PBEsol by 0.29 eV), and by 1.1 at most, and had the right sign in 14 of the 14 of 0.2 eV or more. It missed 4 distances between lines of unlike elements by 0.34 eV on average, or 0.16% (HSE06 by 0.26 eV and PBEsol by 0.53 eV), and by 0.5 at most. That met our own marks. It had no case like this one, with such a species on this sort of substrate, so these values' errors may be larger. A transition metal's own line in a compound is less sure: r²SCAN missed 6 measured shifts of Ti, Cr, Fe and Co between gases by 0.45 eV on average, or 18% (HSE06 by 0.30 eV). The scale of Ta is set in a metallic crystal, and carries over to other materials less well. On such scales r²SCAN's binding energies of gases were off from measurements by -0.1 to +0.1 eV for Sn, -1.2 to -0.3 eV for Ti, -1.1 to -0.3 eV for Cr, +0.3 to +0.4 eV for Fe and +0.2 to +0.9 eV for Co (at most 0.3%), and no other element was tested. A distance between such a line and another element's has that error too, and shifts between like compounds should be surer. On the molecules by which we chose the PAW files, r²SCAN's shifts differed on average from those of all-electron PySCF, whose whole core relaxes, by 0.19 eV for Ta (6%; 3 molecules; 0.07 eV in the final-state part alone), 0.04 eV for N (1%; 8 molecules; 0.02 eV in the final-state part alone), 0.05 eV for C (1%; 10 molecules; 0.03 eV in the final-state part alone) and 0.18 eV for Si (7%; 6 molecules; 0.11 eV in the final-state part alone). In tests on a few insulators and semiconductors, a line moved by 0.03 eV on average and 0.16 at most with the holes twice as far apart, at the same coverage (21 holes, in PBEsol); by 0.03 eV on average and 0.10 at most with a thicker slab (9 holes, in PBEsol); by 0.01 eV on average and 0.08 at most with a finer k-mesh (15 holes, in PBEsol); by 0.03 eV on average and 0.13 at most with a cutoff of 600 eV and exact projectors (9 holes, in r²SCAN). Between our thin slabs of one compound, the distance of the substrate's own lines from each other varies by up to about 0.4 eV (0.7 in SrTiO₃). No shift of a surface species from a free molecule was checked against measurements, and such a one also has the error of the face's vacuum level. The lines are for this coverage, and include the field of the species in the other cells. In three PBEsol tests outside metals, a quarter of the coverage moved a line by 0.14 to 0.37 eV, or 14 to 27% of the species' change to the vacuum level. A line also depends on its structure: bonds 0.02 Å shorter moved one molecule's Hf 4f by 0.22 eV.", "substrate": {"about": "Its own lines are of a hole on one atom near the clean slab's middle, which is only 3 Å under its outermost atoms, moved by their initial-state shifts to the mean of that element's atoms there.", "binding_energy_eV": {"Si 2p3/2": {"r²SCAN": 106.81, "HSE06": 106.81, "PBEsol": 106.73}, "N 1s": {"r²SCAN": 402.64, "HSE06": 402.66, "PBEsol": 402.81}}, "standard_deviation_of_those_atoms'_levels_in_r²SCAN_eV": {"Si": 0.15, "N": 0.25}, "electronic_permittivity_in_the_slab's_middle_in_r²SCAN": 4.3, "change_of_the_vacuum_level_from_the_clean_face's_in_r²SCAN_eV": -1.85}, "lines": [{"line": "Ta 4f7/2", "atom": "Ta1", "which_is": "Ta in C10H29N5Ta, bonded to 5 N, and to N of the surface", "atoms_like_it_with_itself": 1, "bond_lengths_ang": {"N": [1.99, 2.01, 2.06, 2.25, 2.58], "surface N": [2.55]}, "height_over_the_clean_face's_outermost_heavy_atom_ang": 2.0, "binding_energy_eV": {"r²SCAN": 31.34, "HSE06": 31.39, "PBEsol": 30.85}, "shifts": [{"from": "free Ta(NMe2)5's Ta bonded to 5 N", "eV": {"r²SCAN": 1.97, "HSE06": 2.05, "PBEsol": 1.95}, "initial-state_part_in_r²SCAN_eV": 3.15, "final-state_part_in_r²SCAN_eV": -1.18}], "in_r²SCAN": {"bader_charge_without_and_with_the_hole_e": [2.52, 2.18], "species'_gain_of_bader_electrons_with_the_hole": 0.35, "correction_for_the_hole's_images_already_included_eV": 2.29}}, {"line": "N 1s", "atom": "N2", "which_is": "N in C10H29N5Ta, bonded to 2 C and Ta, and to Si of the surface", "atoms_like_it_with_itself": 1, "bond_lengths_ang": {"C": [1.48, 1.49], "Ta": [2.58], "surface Si": [1.8]}, "height_over_the_clean_face's_outermost_heavy_atom_ang": 1.5, "binding_energy_eV": {"r²SCAN": 404.87, "HSE06": 404.95, "PBEsol": 405.0}, "shifts": [{"from": "the substrate's own line", "eV": {"r²SCAN": 2.24, "HSE06": 2.29, "PBEsol": 2.19}, "initial-state_part_in_r²SCAN_eV": 2.11, "final-state_part_in_r²SCAN_eV": 0.13}, {"from": "free Ta(NMe2)5's N bonded to 2 C and Ta (the mean of 5 such atoms, at 402.88 eV in r²SCAN, which lie from 402.74 to 403.32)", "eV": {"r²SCAN": 1.99, "HSE06": 2.01, "PBEsol": 1.95}, "initial-state_part_in_r²SCAN_eV": 2.86, "final-state_part_in_r²SCAN_eV": -0.87}], "in_r²SCAN": {"bader_charge_without_and_with_the_hole_e": [-1.48, -1.31], "species'_gain_of_bader_electrons_with_the_hole": 0.2, "correction_for_the_hole's_images_already_included_eV": 2.21}}, {"line": "N 1s", "atom": "N3", "which_is": "N in C10H29N5Ta, bonded to 2 C and Ta, and to Si of the surface", "atoms_like_it_with_itself": 1, "bond_lengths_ang": {"C": [1.5, 1.51], "Ta": [2.25], "surface Si": [1.84]}, "height_over_the_clean_face's_outermost_heavy_atom_ang": 1.4, "binding_energy_eV": {"r²SCAN": 405.13, "HSE06": 405.23, "PBEsol": 405.26}, "shifts": [{"from": "the substrate's own line", "eV": {"r²SCAN": 2.49, "HSE06": 2.57, "PBEsol": 2.45}, "initial-state_part_in_r²SCAN_eV": 2.51, "final-state_part_in_r²SCAN_eV": -0.02}, {"from": "free Ta(NMe2)5's N bonded to 2 C and Ta (the mean of 5 such atoms, at 402.88 eV in r²SCAN, which lie from 402.74 to 403.32)", "eV": {"r²SCAN": 2.24, "HSE06": 2.29, "PBEsol": 2.2}, "initial-state_part_in_r²SCAN_eV": 3.25, "final-state_part_in_r²SCAN_eV": -1.01}], "in_r²SCAN": {"bader_charge_without_and_with_the_hole_e": [-1.47, -1.31], "species'_gain_of_bader_electrons_with_the_hole": 0.2, "correction_for_the_hole's_images_already_included_eV": 2.2}}, {"line": "C 1s", "atom": "C4", "which_is": "C in C10H29N5Ta, bonded to 2 H and N, and to Si of the surface", "atoms_like_it_with_itself": 1, "bond_lengths_ang": {"H": [1.1, 1.1], "N": [1.46], "surface Si": [1.87]}, "height_over_the_clean_face's_outermost_heavy_atom_ang": 1.3, "binding_energy_eV": {"r²SCAN": 290.25, "HSE06": 290.29, "PBEsol": 290.34}, "shifts": [{"from": "free Ta(NMe2)5's C bonded to 3 H and N", "eV": {"r²SCAN": -0.42, "HSE06": -0.39, "PBEsol": -0.3}, "initial-state_part_in_r²SCAN_eV": 1.16, "final-state_part_in_r²SCAN_eV": -1.58}], "in_r²SCAN": {"bader_charge_without_and_with_the_hole_e": [-0.33, -1.0], "species'_gain_of_bader_electrons_with_the_hole": 0.23, "correction_for_the_hole's_images_already_included_eV": 2.18}}, {"line": "N 1s", "atom": "N5", "which_is": "N in C10H29N5Ta, bonded to 2 C and Ta", "atoms_like_it_with_itself": 2, "bond_lengths_ang": {"C": [1.45, 1.46], "Ta": [2.06]}, "height_over_the_clean_face's_outermost_heavy_atom_ang": 3.6, "binding_energy_eV": {"r²SCAN": 403.93, "HSE06": 403.98, "PBEsol": 404.13}, "shifts": [{"from": "the substrate's own line", "eV": {"r²SCAN": 1.29, "HSE06": 1.32, "PBEsol": 1.32}, "initial-state_part_in_r²SCAN_eV": 1.45, "final-state_part_in_r²SCAN_eV": -0.16}, {"from": "free Ta(NMe2)5's N bonded to 2 C and Ta (the mean of 5 such atoms, at 402.88 eV in r²SCAN, which lie from 402.74 to 403.32)", "eV": {"r²SCAN": 1.04, "HSE06": 1.04, "PBEsol": 1.08}, "initial-state_part_in_r²SCAN_eV": 2.19, "final-state_part_in_r²SCAN_eV": -1.15}], "in_r²SCAN": {"bader_charge_without_and_with_the_hole_e": [-1.18, -1.16], "species'_gain_of_bader_electrons_with_the_hole": 0.24, "correction_for_the_hole's_images_already_included_eV": 2.37}}, {"line": "N 1s", "atom": "N6", "which_is": "N in C10H29N5Ta, bonded to 2 C and Ta", "atoms_like_it_with_itself": 1, "bond_lengths_ang": {"C": [1.45, 1.46], "Ta": [1.99]}, "height_over_the_clean_face's_outermost_heavy_atom_ang": 3.3, "binding_energy_eV": {"r²SCAN": 404.43, "HSE06": 404.49, "PBEsol": 404.58}, "shifts": [{"from": "the substrate's own line", "eV": {"r²SCAN": 1.79, "HSE06": 1.84, "PBEsol": 1.77}, "initial-state_part_in_r²SCAN_eV": 1.87, "final-state_part_in_r²SCAN_eV": -0.08}, {"from": "free Ta(NMe2)5's N bonded to 2 C and Ta (the mean of 5 such atoms, at 402.88 eV in r²SCAN, which lie from 402.74 to 403.32)", "eV": {"r²SCAN": 1.54, "HSE06": 1.55, "PBEsol": 1.53}, "initial-state_part_in_r²SCAN_eV": 2.62, "final-state_part_in_r²SCAN_eV": -1.08}], "in_r²SCAN": {"bader_charge_without_and_with_the_hole_e": [-1.2, -1.16], "species'_gain_of_bader_electrons_with_the_hole": 0.22, "correction_for_the_hole's_images_already_included_eV": 2.36}}, {"line": "C 1s", "atom": "C7", "which_is": "C in C10H29N5Ta, bonded to 3 H and N", "atoms_like_it_with_itself": 2, "bond_lengths_ang": {"H": [1.08, 1.08, 1.09], "N": [1.51]}, "height_over_the_clean_face's_outermost_heavy_atom_ang": 1.6, "binding_energy_eV": {"r²SCAN": 290.37, "HSE06": 290.39, "PBEsol": 290.34}, "shifts": [{"from": "free Ta(NMe2)5's C bonded to 3 H and N", "eV": {"r²SCAN": -0.3, "HSE06": -0.3, "PBEsol": -0.3}, "initial-state_part_in_r²SCAN_eV": 0.89, "final-state_part_in_r²SCAN_eV": -1.19}], "in_r²SCAN": {"bader_charge_without_and_with_the_hole_e": [0.2, -0.83], "species'_gain_of_bader_electrons_with_the_hole": 0.17, "range_of_the_like_atoms'_initial-state_shifts_from_this_one_eV": [0.0, 0.31], "correction_for_the_hole's_images_already_included_eV": 2.19}}, {"line": "C 1s", "atom": "C8", "which_is": "C in C10H29N5Ta, bonded to 3 H and N", "atoms_like_it_with_itself": 7, "bond_lengths_ang": {"H": [1.09, 1.09, 1.1], "N": [1.46]}, "height_over_the_clean_face's_outermost_heavy_atom_ang": 3.4, "binding_energy_eV": {"r²SCAN": 291.52, "HSE06": 291.55, "PBEsol": 291.5}, "shifts": [{"from": "free Ta(NMe2)5's C bonded to 3 H and N", "eV": {"r²SCAN": 0.85, "HSE06": 0.86, "PBEsol": 0.85}, "initial-state_part_in_r²SCAN_eV": 1.9, "final-state_part_in_r²SCAN_eV": -1.05}], "in_r²SCAN": {"bader_charge_without_and_with_the_hole_e": [0.42, -0.77], "species'_gain_of_bader_electrons_with_the_hole": 0.19, "range_of_the_like_atoms'_initial-state_shifts_from_this_one_eV": [-0.28, 0.4], "correction_for_the_hole's_images_already_included_eV": 2.37}}, {"line": "Si 2p3/2", "atom": "Si9", "which_is": "surface Si bonded to 3 N, and to N of the species", "atoms_like_it_with_itself": 2, "bond_lengths_ang": {"N": [1.68, 1.72, 1.79], "species N": [1.84]}, "height_over_the_clean_face's_outermost_heavy_atom_ang": -0.2, "binding_energy_eV": {"r²SCAN": 107.11, "HSE06": 107.16, "PBEsol": 107.01}, "shifts": [{"from": "the substrate's own line", "eV": {"r²SCAN": 0.3, "HSE06": 0.35, "PBEsol": 0.28}, "initial-state_part_in_r²SCAN_eV": 0.42, "final-state_part_in_r²SCAN_eV": -0.12}], "in_r²SCAN": {"bader_charge_without_and_with_the_hole_e": [3.04, 2.91], "range_of_the_like_atoms'_initial-state_shifts_from_this_one_eV": [0.0, 0.24], "correction_for_the_hole's_images_already_included_eV": 2.07}}, {"line": "N 1s", "atom": "N10", "which_is": "surface N bonded to 2 Si, and to Ta of the species", "atoms_like_it_with_itself": 1, "bond_lengths_ang": {"Si": [1.68, 1.78], "species Ta": [2.55]}, "height_over_the_clean_face's_outermost_heavy_atom_ang": -0.1, "binding_energy_eV": {"r²SCAN": 402.07, "HSE06": 402.13, "PBEsol": 402.27}, "shifts": [{"from": "the substrate's own line", "eV": {"r²SCAN": -0.57, "HSE06": -0.52, "PBEsol": -0.54}, "initial-state_part_in_r²SCAN_eV": -0.06, "final-state_part_in_r²SCAN_eV": -0.51}], "in_r²SCAN": {"bader_charge_without_and_with_the_hole_e": [-2.15, -1.64], "correction_for_the_hole's_images_already_included_eV": 2.08}}, {"line": "N 1s", "atom": "N11", "which_is": "surface N bonded to H and 2 Si", "atoms_like_it_with_itself": 1, "bond_lengths_ang": {"H": [1.01], "Si": [1.69, 1.73]}, "height_over_the_clean_face's_outermost_heavy_atom_ang": -0.3, "binding_energy_eV": {"r²SCAN": 403.43, "HSE06": 403.44, "PBEsol": 403.52}, "shifts": [{"from": "the substrate's own line", "eV": {"r²SCAN": 0.79, "HSE06": 0.79, "PBEsol": 0.71}, "initial-state_part_in_r²SCAN_eV": 0.39, "final-state_part_in_r²SCAN_eV": 0.4}], "in_r²SCAN": {"bader_charge_without_and_with_the_hole_e": [-1.96, -1.57], "correction_for_the_hole's_images_already_included_eV": 2.03}}, {"line": "Si 2p3/2", "atom": "Si12", "which_is": "surface Si bonded to 3 N, and to C of the species", "atoms_like_it_with_itself": 1, "bond_lengths_ang": {"N": [1.65, 1.76, 1.85], "species C": [1.87]}, "height_over_the_clean_face's_outermost_heavy_atom_ang": -0.2, "binding_energy_eV": {"r²SCAN": 106.23, "HSE06": 106.25, "PBEsol": 106.2}, "shifts": [{"from": "the substrate's own line", "eV": {"r²SCAN": -0.58, "HSE06": -0.56, "PBEsol": -0.53}, "initial-state_part_in_r²SCAN_eV": -0.51, "final-state_part_in_r²SCAN_eV": -0.07}], "in_r²SCAN": {"bader_charge_without_and_with_the_hole_e": [2.99, 2.68], "correction_for_the_hole's_images_already_included_eV": 2.05}}], "agreement_of_the_functionals": {"shifts_whose_sign_they_agree_on": 16, "shifts_whose_sign_they_disagree_on": 0, "their_mean_span": "0.06 eV, or 5% of the shifts' mean size"}, "clean_face's_top_atoms'_binding_energies_in_r²SCAN_eV": ["N bonded to 3 Si, 0.0 Å deep: 404.16", "Si bonded to 3 N, 0.5 Å deep: 107.24", "N bonded to 2 Si, 0.2 Å deep: 401.74", "Si bonded to 4 N, 1.6 Å deep: 106.64", "N bonded to 3 Si, 1.7 Å deep: 402.12", "N bonded to 3 Si, 1.7 Å deep: 402.98"], "structure": {"about": "In Å, with z along the outward normal. The atoms with lines are numbered, and the rest of the species and the slab's nearest atoms follow.", "cell_ang": [[13.158, 0.0, 0.0], [-6.579, 11.395, 0.0], [0.0, 0.0, 23.0]], "atoms": ["Ta1 0.00 0.00 0.00", "N2 -2.51 0.18 -0.55", "N3 1.95 0.95 -0.60", "C4 -0.18 -3.12 -0.69", "N5 1.15 -0.60 1.60", "N6 -0.61 1.37 1.31", "C7 3.12 0.03 -0.39", "C8 -1.05 -2.46 1.38", "Si9 1.33 1.56 -2.23", "N10 -0.34 1.45 -2.08", "N11 -2.31 -1.99 -2.33", "Si12 0.85 -2.91 -2.24", "C 1.85 -1.88 1.66", "C 1.61 0.14 2.77", "H 1.56 -2.45 2.56", "H 1.68 -2.49 0.78", "H 2.93 -1.72 1.74", "H 1.22 1.15 2.80", "H 2.71 0.19 2.79", "H 1.31 -0.38 3.69", "N -0.53 -1.94 0.11", "H 0.42 -3.79 -0.05", "H -1.07 -3.72 -0.90", "H -1.29 -1.68 2.09", "H -0.32 -3.14 1.84", "H -1.96 -3.05 1.20", "C -1.14 1.14 2.65", "C -0.63 2.81 1.05", "H -1.00 0.11 2.96", "H -2.22 1.37 2.68", "H -0.66 1.79 3.38", "H -0.48 3.02 -0.01", "H 0.14 3.31 1.64", "H -1.60 3.25 1.33", "C 2.29 2.10 0.29", "H 2.90 -0.97 -0.71", "H 3.36 0.05 0.67", "H 3.96 0.42 -0.95", "H 1.61 2.93 0.18", "H 2.30 1.76 1.32", "H 3.30 2.44 0.04", "C -2.98 1.55 -0.22", "C -3.24 -0.68 0.41", "H -2.49 2.30 -0.84", "H -4.05 1.64 -0.37", "H -2.77 1.72 0.83", "H -4.31 -0.43 0.42", "H -3.14 -1.73 0.18", "H -2.85 -0.50 1.41", "H -2.49 -2.64 -1.58", "N 1.66 -1.47 -2.26", "Si -2.94 -0.43 -2.19", "N 1.85 0.86 -3.71", "Si -1.76 -2.85 -3.73", "N -0.06 -3.08 -3.73", "Si -1.33 1.73 -3.52", "N 1.97 3.23 -2.13", "N 1.94 -4.38 -2.07", "N 4.47 1.88 -2.29", "N -4.78 2.23 -2.30", "N -4.72 -0.60 -2.06", "N -0.47 -5.87 -2.26", "N -2.45 0.38 -3.62", "Si 3.64 3.22 -2.55", "Si -5.53 0.84 -2.54", "N -2.46 -4.41 -3.65", "N -2.20 -1.97 -5.17", "N -2.39 3.14 -3.55", "N 4.10 -0.62 -3.63", "Si 4.80 0.97 -3.67", "Si 1.26 1.60 -5.16", "Si 0.91 -3.00 -5.16", "Si 2.37 -0.81 -3.63"]}, "run_times": ["the ground state of a slab in VASP, in PBEsol and then r²SCAN and then HSE06, with its answer to a field (169 atoms): 1,586 s on 16 vCPUs (AMD EPYC).", "a core hole of a slab in VASP, in PBEsol and then r²SCAN and then HSE06, 12 runs (169 atoms): 877 to 2,195 s each on 16 vCPUs (AMD EPYC, Intel Xeon)."]}